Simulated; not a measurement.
{"formula": "CuMnS2", "space_group": "Pmma", "property": "Bader charges", "method": {"name": "r²SCAN, with Bader's analysis of the density", "program": "our DFT code", "known_error": "In our tests on over 100 crystals, our DFT code's and VASP's mean charges of an element differed by 0.01 e in the median, and by about 0.3 e at most, in perchlorates, where our DFT code's match a calculation with all the electrons."}, "notes": ["Sites are numbered by element in the order of the structure's list, and are given only where an element's atoms differ by 0.05 e or more.", "A Bader charge is not an oxidation state: in a salt it's usually smaller, and in an alloy it also counts how the atoms share the space.", "Our own script averages the atoms' charges, and gives any maximum of the density on a bond between two like atoms of a non-metal or metalloid to those atoms.", "Electrons between the atoms, as in an electride, count as an atom's unless the density has a maximum there.", "The remaining notes are on the crystal's structure and ground state.", "Another structure of this formula, one from OQMD in space group I-42d, lies 27 meV per atom below the crystal.", "Without a U, r²SCAN can turn an insulating sulfide or selenide with moments into a metal, as r²SCAN did GaV₄S₈ in our tests, though most such metals had no gap in HSE06 either.", "r²SCAN can give a metal moments that are too large, or that the real one lacks, and can choose the wrong order."], "caution": "The crystal's structure or ground state is in some doubt; see the notes after the results.", "values": {"mean_charges_e": {"Cu": 0.55, "Mn": 1.31, "S": -0.93}, "charges_of_unlike_sites_e": {"S1": -0.99, "S2": -0.87}, "mean_basin_volumes_Å3": {"Cu": 14.0, "Mn": 10.6, "S": 22.5}}, "structure": {"cell": {"a": 6.129, "b": 3.623, "c": 6.255}, "sites": [["Cu", "2e", 0.25, 0, 0.4931], ["Mn", "2b", 0, 0.5, 0], ["S", "2e", 0.25, 0, 0.8409], ["S", "2f", 0.25, 0.5, 0.2936]], "relaxed_in": "r²SCAN", "starting_structure": "a calculated one from the Alexandria database"}, "ground_state": {"method": "r²SCAN", "program": "our DFT code", "energy_above_hull_meV_per_atom": 41, "magnetic_order": "ferromagnetic", "kind_of_order_is_decided_in_this_method": false}, "notes_on_the_results": {"notes": ["The remaining notes are on the crystal's structure and ground state.", "The magnetic order is undecided, since the lowest states are too close to rank with confidence."]}, "run_times": {"this_property": ["Our DFT code, r²SCAN single point with Bader charges (8 atoms, 720 k-points, spin-polarised): 28 s on 16 vCPUs (Intel Xeon)."]}}